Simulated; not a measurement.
{"formula": "Ba2Cu(PO4)2", "space_group": "C2/m", "property": "altermagnetism and spin splitting", "method": {"name": "r²SCAN+U (U = 3 eV on Cu)", "program": "dft", "known_error": "Its classing of a given order agreed with a second analysis for all 137 antiferromagnets in our tests, so it is as sure as the calculated order and structure."}, "notes": ["The remaining notes are on the crystal's structure and ground state.", "In our tests on ten oxides and oxychlorides of divalent Cu, the gap in r²SCAN with a U missed measured ones by 0.4 eV on average, and was from 1.0 too narrow to 0.4 too wide.", "r²SCAN+U can choose the wrong magnetic order, or give one to a crystal that really has none."], "values": {"is_altermagnet": false, "largest_spin_moment_within_a_sphere_μB": 0.72}, "structure": {"cell": {"a": 12.198, "b": 5.147, "c": 6.893, "beta": 105.63}, "sites": [["Ba", "4i", 0.326, 0, 0.2856], ["Cu", "2a", 0, 0, 0], ["P", "4i", 0.3671, 0, 0.7987], ["O", "4i", 0.2454, 0, 0.6577], ["O", "4i", 0.4539, 0, 0.6771], ["O", "8j", 0.1217, 0.2563, 0.0623]], "relaxed_in": "r²SCAN+U (U = 3 eV on Cu)", "starting_structure": "a calculated one from the Open Quantum Materials Database"}, "ground_state": {"method": "r²SCAN+U", "program": "dft", "energy_above_hull_meV_per_atom": 0, "magnetic_order": "antiferromagnetic"}, "notes_on_the_results": {"notes": ["In the calculated order, spins are opposed in all of the Cu–Cu pairs at 5.15 Å and in half at 6.62 Å. The real crystal's pattern can be another.", "It isn't an altermagnet, since a translation takes one spin's atoms to the other's, which makes the two spins' bands the same at every k-point. None of the orders that were searched is one.", "The remaining notes are on the crystal's structure and ground state.", "The crystal's relaxation began in space group P-1 with 13 atoms in the primitive cell, and ended within 0.03 Å of the higher symmetry of space group C2/m."]}}